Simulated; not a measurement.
{"molecule": "CBr2", "what": "The cross section and rate for the ionisation of dibromomethylene by electrons, with its polarisability, in the gas", "formula": "CBr2", "about": "Each species is calculated as one molecule in vacuum, in its lowest form found. Molecules are chosen to fill series, and some have never been made.", "series": ["The ions of MBr2, in the gas", "The ions of CBrX, in the gas", "The ions of CX2, in the gas", "The ions of CHₙBr2, in the gas", "The ions of CH₂₋ₙBrₙ, in the gas", "The ions of CFₙBr2, in the gas", "The ions of CF₂₋ₙBrₙ, in the gas", "The ions of CClₙBr2, in the gas", "The ions of CCl₂₋ₙBrₙ, in the gas", "The ions of CBrₙ, in the gas", "The ions of CBr2Iₙ, in the gas", "The ions of CBr₂₋ₙIₙ, in the gas"], "method": {"structure": "The lowest form found of the neutral, a singlet, from starts that the learned potential OrbMol-v2 proposed. It was relaxed in ωB97X-D3(BJ), in PySCF.", "cross_section": "The binary-encounter-Bethe (BEB) model of Kim and Rudd (Phys. Rev. A 50, 3954), a formula with no fitted constant, on the binding and kinetic energies of Hartree–Fock orbitals from PySCF 2.15.1. Those are in def2-TZVP. The level with the largest share (94%) of the orbital that ωB97X-D3(BJ)'s ion lacks is moved to ωB97M-V's vertical ionisation energy, as is any that lies above that, and the others keep Hartree–Fock's energies, which are often too deep. The rates depend strongly on those levels, so they're rougher than the peak. It's the total over all the ions that a collision gives, but leaves out excitation followed by autoionisation. Orbitals of like energies are listed together. Atoms beyond Ne have that basis uncontracted, and SBKJC core potentials, after Huo and Kim (Chem. Phys. Lett. 319, 576). Ionisation from those cores is left out.", "on_G₀W₀'s_levels": "The same sum, on ωB97X-D3(BJ)'s orbitals in that basis, with their binding energies from PySCF's G₀W₀ (density-fitted, by analytic continuation), and with no level moved. Each estimates a band of the photoelectron spectrum, without spin–orbit coupling, though beyond about 20 eV a real band often breaks up into satellites. Levels that DFT puts deeper than 40 eV only keep DFT's energies, and are marked so. A level's make-up is Löwdin's, in the free atoms' orbitals.", "dipole_and_polarisability": "ωB97M-V without its VV10 term, in PySCF, with all electrons in x2c-TZVPPall and diffuse functions. The polarisability is the electronic part alone, from the dipole in small static fields."}, "checks_against_measurements": ["On 13 measured peak cross sections of main-group molecules (etchants, CO2 and halides of Si, Ga, Ge and Sn), BEB on Hartree–Fock's levels is off by a mean of 1.54 Å² (20.6%), and it misses the limits that were set beforehand (20% in values, 50% in their differences, and 85% of those with the right sign). Its mean signed error is -9.8%, and its largest is 3.71 Å². Its differences between related molecules are 38% off, and 10 of the 11 that are clearly not zero have the right sign. On those 13, BEB on G₀W₀'s levels is off by 22.7%, and misses the limits too. On 7 more (alcohols, oxides of nitrogen and C2H2), which are too few to judge, the two are off by 12.5% and 20.6%, or 16.1% and 19.5% with a rough value for SiMe4.", "The rates, and the cross sections away from the peak, aren't checked.", "On 240 measured photoelectron bands up to 20 eV, of 50 small closed-shell molecules with no metal (matched in order), G₀W₀ is off by a mean of 0.24 eV (1.6%) and at most 1.0 eV, which passes the limit of 3% that was set beforehand. On 58 measured first bands of closed shells, many with heavy atoms, G₀W₀ is off by a mean of 0.15 eV (1.3%) and at most 0.5 eV, which passes the limit of 3% that was set beforehand. Radicals' aren't checked.", "On 16 measured polarisabilities (of hydrides, halides, three metallocenes and OsO4), ωB97M-V is off by a mean of 0.31 Å³ (3.6%), which passes the limit of 6% that was set beforehand, as do its trends. Its mean signed error is -2.2%, and its largest is 0.93 Å³. Its differences between related molecules are 11% off, and 23 of the 23 that are clearly not zero have the right sign."], "vertical_ionisation_energy_eV": {"ωB97M-V": 9.57, "PBE0-D3(BJ)": 9.41, "r²SCAN-D4": 9.31, "B2GP-PLYP-D3(BJ)": 9.42, "CCSD(T)": 9.52}, "Hartree–Fock_orbitals_[binding_eV,kinetic_eV,electrons]": [[10.3, 29.1, 2, "moved to the ionisation energy"], [11.4, 20.6, 2], [11.8, 18.8, 2], [13.6, 17.2, 2], [14.5, 20.7, 2], [15.3, 23.9, 2], [21.3, 31.7, 2], [28.9, 14.8, 2], [31.3, 18.0, 2], [310.3, 436.7, 2]], "BEB_cross_section_Å²": {"10 eV": 0.0654, "12 eV": 0.479, "15 eV": 1.77, "20 eV": 4.19, "30 eV": 7.14, "50 eV": 9.28, "70 eV": 9.52, "100 eV": 8.99, "200 eV": 6.82, "500 eV": 3.86, "1000 eV": 2.3}, "its_peak": {"eV": 65, "Å²": 9.54}, "BEB_rate_coefficient_for_Maxwellian_electrons_m³_per_s": {"kT = 2 eV": {"value": 2.9e-16, "with_the_methods'_highest_and_lowest_ionisation_energies": [2.9e-16, 3.2e-16]}, "kT = 3 eV": {"value": 2.4e-15, "with_the_methods'_highest_and_lowest_ionisation_energies": [2.4e-15, 2.5e-15]}, "kT = 5 eV": {"value": 1.5e-14, "with_the_methods'_highest_and_lowest_ionisation_energies": [1.5e-14, 1.5e-14]}, "kT = 10 eV": {"value": 7.3e-14, "with_the_methods'_highest_and_lowest_ionisation_energies": [7.3e-14, 7.4e-14]}}, "on_G₀W₀'s_levels": {"G₀W₀_levels_[binding_eV,kinetic_eV,electrons,make-up]": [[9.6, 30.9, 2, "47% Br 4p, 34% C 2p"], [10.9, 20.7, 2, "100% Br 4p"], [11.4, 19.1, 2, "100% Br 4p"], [13.1, 18.2, 2, "75% Br 4p, 24% C 2p"], [13.3, 20.3, 2, "69% Br 4p, 23% C 2p"], [14.6, 24.4, 2, "63% Br 4p, 27% C 2p"], [19.1, 32.3, 2, "37% C 2s, 35% Br 4p"], [24.9, 15.1, 2, "84% Br 4s"], [26.9, 18.0, 2, "65% Br 4s, 23% C 2s"], [283.7, 435.9, 2, "100% C 1s", "DFT's"]], "BEB_cross_section_Å²": {"10 eV": 0.0507, "12 eV": 0.576, "15 eV": 2.1, "20 eV": 4.68, "30 eV": 7.89, "50 eV": 10.1, "70 eV": 10.3, "100 eV": 9.71, "200 eV": 7.32, "500 eV": 4.12, "1000 eV": 2.45}, "its_peak": {"eV": 64, "Å²": 10.4}, "BEB_rate_coefficient_for_Maxwellian_electrons_m³_per_s": {"kT = 2 eV": 3.3e-16, "kT = 3 eV": 2.7e-15, "kT = 5 eV": 1.7e-14, "kT = 10 eV": 8.1e-14}, "agreement": "Its first level, at 9.65 eV, is 1% above ωB97M-V's vertical ionisation energy without its spin–orbit shift. Its peak is 9% above that on Hartree–Fock's levels, and its rate at kT = 3 eV is 13% above theirs."}, "in_ωB97M-V": {"dipole_moment_D": 1.17, "mean_polarisability_Å³": 8.81}, "atoms_in_ωB97X-D3(BJ)_Å": "C 0.000 0.000 0.000; Br -1.730 -0.595 0.375; Br 0.847 -1.212 -1.141", "run_times": ["ωB97X-D3(BJ) relaxations of a neutral species, with its vibrations, and its single points in four functionals and with spin–orbit coupling, and its ions at that structure, its Hartree–Fock orbitals and its dipole in small fields, in PySCF (3 atoms): 119 s on 4 vCPUs (AMD EPYC).", "ωB97X-D3(BJ) single points of a neutral and its cation, with the neutral's Hartree–Fock orbitals and G0W0 levels, in PySCF (3 atoms): 22 s on 4 vCPUs (AMD EPYC)."]}